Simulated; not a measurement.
{"formula": "TlTaS3", "space_group": "Pnma", "property": "lattice thermal conductivity", "of": {"temperature_K": 600}, "method": {"name": "the phonons' Boltzmann equation with three-phonon, four-phonon and isotope scattering, and wave-like tunnelling between branches, on forces from r²SCAN", "program": "The DFT code, phono3py 4.13 and FourPhonon 1.3, with our own scripts for the force constants", "known_error": "In our tests near 300 K, some in PBEsol, crystals that were too anharmonic for this method or had imaginary modes came out at 0.3 to 4 times the measured value."}, "notes": ["Wavevectors q are in the reciprocal axes of the conventional cell.", "The vibrations are calculated without spin–orbit coupling, which can shift them with such heavy atoms."], "caution": "Some of these results are doubtful; see the notes after them.", "values": {"conductivity_W_per_m_K": null}, "structure": {"cell": {"a": 9.34, "b": 3.519, "c": 14.456}, "sites": [["Tl", "4c", 0.0253, 0.25, 0.1726], ["Ta", "4c", 0.3389, 0.25, 0.9305], ["S", "4c", 0.2461, 0.25, 0.7875], ["S", "4c", 0.3082, 0.25, 0.5], ["S", "4c", 0.479, 0.25, 0.0982]], "relaxed_in": "r²SCAN", "starting_structure": "a measured one from the Crystallography Open Database"}, "ground_state": {"method": "r²SCAN", "program": "dft", "energy_above_hull_meV_per_atom": 0, "magnetic_order": "none"}, "notes_on_the_results": {"notes": ["The conductivity isn't settled, since at 600 K the calculated widths of its phonons are on average 20.8% of their frequencies, counting none as over 100%, and we trust this perturbation theory only up to 8%. Without four-phonon scattering, whose calculated rates are unsure once they are so high, the mean width would be 12.1%. The fitted force constants give no imaginary phonon.", "The solution itself came to 0.60 W/(m K), as a mean over directions. That and the figures below may be far off, and count as no values. In our tests, crystals that were too anharmonic mostly came out at 0.4 to 0.9 times their measured conductivities, but CuI at 4 times. The force constants were fitted to the forces in 70 randomly displaced supercells, with Born charges found by perturbation theory with r²SCAN.", "By direction, the solution came to 0.27 W/(m K) along a, 1.27 along b and 0.25 along c.", "The heat capacity is 1.71 MJ/(m³ K). In displacements as large as classical thermal motion's, the cubic forces are 25% of the harmonic ones. The strongest bonds set that figure, which says little of a loosely held atom. Over all the modes, most of which carry little heat, the phonons' widths are on average 20.8% of their frequencies, and would be 12.1% without four-phonon scattering. Four-phonon collisions make 29% of the scattering of those that carry the heat.", "Half of the heat is carried by phonons below 73 cm⁻¹, and nine tenths below 219, in a spectrum that reaches 442 and whose widest gap runs from 357 to 410. Half is carried by free paths of over 1.6 nm, in modes that hold 3.3% of the heat capacity. Half is carried by phonons that are faster than 2.1 km/s, and half by those that live longer than 0.65 ps. These medians follow whichever modes still carry the heat, so more scattering can raise them. Those figures are of the mean over directions. In the worst one, half of the heat is carried by modes that hold 0.07% of the heat capacity, and the carriers' velocities have a median component that way of 1.4 km/s, and their lifetimes a median of 4.8 ps. In the best, those are 3.0%, 2.4 km/s and 0.59 ps.", "By frequency, in steps of 50 cm⁻¹ from zero, the shares of the heat are 37, 25, 18, 7, 6 and 5%, with 3% above 300. By branch, counted from the lowest at each wavevector, the first 6 carry 12, 7, 6, 0, 2 and 0%, and the other 54 together 73%.", "These are the 8 modes with the largest shares of the heat on this mesh of 357 wavevectors, each with its number of equivalent wavevectors, its frequency, speed and lifetime, and their joint share: branch 1 at q = (0, 1/17, 0), ×2, 3 cm⁻¹, 3.8 km/s, 8.1 ps, 2.8%; branch 3 at q = (0, 1/17, 0), ×2, 22 cm⁻¹, 3.3 km/s, 8.8 ps, 2.4%; branch 2 at q = (0, 1/17, 0), ×2, 9 cm⁻¹, 1.5 km/s, 36 ps, 2.1%; branch 1 at q = (1/7, 0, 1/3), ×4, 10 cm⁻¹, 1.4 km/s, 16 ps, 1.8%; branch 1 at q = (1/7, 1/17, 1/3), ×8, 11 cm⁻¹, 1.6 km/s, 6.3 ps, 1.5%; branch 2 at q = (0, 0, 1/3), ×2, 13 cm⁻¹, 1.6 km/s, 15 ps, 1.4%; branch 3 at q = (1/7, 0, 0), ×2, 12 cm⁻¹, 2.2 km/s, 13 ps, 1.3%; branch 1 at q = (1/7, 1/17, 0), ×4, 10 cm⁻¹, 1.9 km/s, 7.9 ps, 1.2%. The modes nearest Γ also stand for the longer waves that the mesh misses, so their shares, and those of the lowest frequencies, depend on the mesh. The four-phonon rates are sampled at random, so the lifetime and share of a mode that is scattered mostly that way can be far off.", "It would be 33% higher without four-phonon scattering, the same with one isotope of each element, and 1% lower by relaxation times, which treat every collision as resisting the flow. Tunnelling between modes gives 45% of it, or 0.27 W/(m K), which is left out of the shares of the heat above. Our own correction for the longest sound waves, which phono3py's mesh samples poorly, gives 4% of the conductivity. In grains of 100 nm, whose walls scatter every phonon, it is 0.58 W/(m K), or 97% as much. That includes 0.27 W/(m K) of tunnelling, which was calculated again with the walls' scattering added to the modes' widths. Of the heat in those grains, tunnelling aside, half is carried below 78 cm⁻¹ and nine tenths below 226, and the lowest three branches carry 21%. With tunnelling, the conductivity within such a grain is 0.26 W/(m K) along a, 1.24 along b and 0.24 along c. Tunnelling isn't calculated again for the mean values without four-phonon scattering and with one isotope of each element, but is held at 0.27 W/(m K).", "By the fitted force constants, the lowest optical mode at Γ is 23 cm⁻¹, moving the atoms mostly along b, with 78% of its kinetic energy on Ta and 17% on Tl; and the lowest mode of the waves that double the cell, at q = (0, 0, 1/2), is 16 cm⁻¹, moving the atoms mostly along b, with 45% of its kinetic energy on Ta, 41% on Tl and 15% on S. Under 40 cm⁻¹ the fit can be off by tens of cm⁻¹, and can hide a weak instability. A mode can be low because its atoms are heavy, so these shares needn't show which atom is held most loosely.", "At 600 K its phonons are strongly damped. Heat then also shifts their frequencies, which is left out, and can change the value by a third or more.", "A separate calculation of its harmonic spectrum, by frozen waves, found no imaginary mode at its own wavevectors.", "The remaining notes are on the crystal's structure and ground state.", "Without spin–orbit coupling, a narrow gap in r²SCAN of a compound of Sb, Te, Hg or Tl can be too wide as well as too narrow."]}, "run_times": {"this_property": ["Drawing of randomly displaced supercells: 2 s on 4 vCPUs (AMD EPYC).", "r²SCAN single point, 74 runs: from 10 s (60 atoms, 5 k-points) to 63 s (100 atoms, 12 k-points) on 16 vCPUs (AMD EPYC), summing to 26 min.", "r²SCAN DFPT permittivity and Born charges with their ground state (20 atoms, 84 k-points, 384-point k-mesh for the density and further k-points of its own for the field's response): 3.4 min on 16 vCPUs (AMD EPYC).", "phono3py and FourPhonon, phonon Boltzmann transport with three-phonon scattering and randomly sampled four-phonon processes, after a fit of force constants to given forces (20 atoms, 357 three-phonon q-points): 5.1 min on 16 vCPUs (AMD EPYC).", "Together these used 9.2 vCPU-hours."]}}